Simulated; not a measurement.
{"formula": "Ba2U3S9", "space_group": "C2/c", "property": "orbital make-up of the electronic states", "method": {"name": "r²SCAN+rVV10, with Löwdin's projections of the states", "program": "our DFT code", "known_error": "In our tests on 61 crystals, our DFT code and VASP agreed within 0.05 eV on a centre and 1 point on a share nine times in ten, but another choice of orbitals often changes a share by 10 to 60% of itself, and typically moves a centre by 0.1 eV, or by 0.3 for an early metal's d and 0.7 for a metal's p."}, "notes": ["Our DFT code projects the states on free atoms' orbitals, made orthogonal by Löwdin's method, and our own script averages over energy, so counts and shares are approximate.", "A shell's centre is the mean energy of the middle 80% of its filled states, over all its element's atoms, and its marks are the means around their 10% and 90% points. Its count includes its share of the bonds, so a formally empty shell has one too.", "Energies are from the valence-band top, and states are counted down to −12 eV, or −17 for Ba 5p, U 6d and S 3p. A shell may have gaps between its marks, so its centre is a mean and needn't be a level. Weight in a distant band can pull a mark far out, and the centre too.", "In reality the 5f states of U are much changed by spin–orbit coupling and by correlation, which are left out, so their figures are only a rough guide.", "The shares of the highest filled and the lowest empty state are means over any states that are degenerate with them. Those within 0.3 eV can differ, since a flatter band nearby can outweigh that state.", "The rest of the states lies in shells that aren't named, such as most elements' outer s, or in no orbital, as between the atoms. Most metals' empty p shells aren't projected on, so their neighbours' counts and shares take in part of that weight.", "The empty d shell of Ba is projected on for the shares, and not for the counts.", "The d shells of Ba and U are wide enough to take in part of the neighbours' states, so their weight in the filled states can be too high.", "These states are calculated without spin–orbit coupling, which would split Ba 5p.", "The remaining notes are on the crystal's structure and ground state.", "A partly filled 5f shell has several states in r²SCAN, and a calculation can end in one that is up to 0.1 eV per atom above the lowest, with another gap and another ranking of the magnetic orders.", "The ground state's moments on uranium are the spins alone, without the orbital moments that spin–orbit coupling brings. The real moments on uranium, and their order, may be quite different, or they may vanish.", "r²SCAN puts the filled 5f levels of uranium too high and the empty ones too low, so the real gap may be much wider than r²SCAN's.", "r²SCAN+rVV10 can choose the wrong magnetic order, or give one to a crystal that really has none."], "caution": "The crystal's structure or ground state is in some doubt; see the notes after the results.", "values": {"filled_shells": {"Ba 5p": {"electrons_per_atom": 6.0, "centre_eV": -12.79, "lower_mark_eV": -13.4, "upper_mark_eV": -11.6}, "U 6d": {"electrons_per_atom": 2.6, "centre_eV": null, "lower_mark_eV": null, "upper_mark_eV": -2.2}, "U 5f": {"electrons_per_atom": 2.8, "centre_eV": -1.28, "lower_mark_eV": -2.7, "upper_mark_eV": -0.2}, "S 3p": {"electrons_per_atom": 4.6, "centre_eV": -2.53, "lower_mark_eV": -3.8, "upper_mark_eV": -1.5}}, "shares_within_0.3_eV_of_the_valence_band_top_percent": {"U 5f": 90, "S 3p": 5, "U 6d": 3, "Ba 5d": 1, "the rest": 2}, "shares_within_0.3_eV_of_the_conduction_band_bottom_percent": {"U 5f": 77, "U 6d": 9, "S 3p": 9, "Ba 5d": 2, "the rest": 3}, "shares_of_the_highest_filled_state_percent": {"U 5f": 84, "S 3p": 7, "U 6d": 5, "Ba 5d": 1, "the rest": 2}, "shares_of_the_lowest_empty_state_percent": {"U 5f": 85, "U 6d": 6, "S 3p": 6, "Ba 5d": 1, "the rest": 2}}, "structure": {"cell": {"a": 11.926, "b": 13.079, "c": 10.827, "beta": 111.25}, "sites": [["Ba", "8f", 0.1854, 0.0063, 0.2485], ["U", "4c", 0.25, 0.25, 0], ["U", "8f", 0.0806, 0.2522, 0.4944], ["S", "4e", 0, 0.1775, 0.25], ["S", "8f", 0.0698, 0.1172, 0.9529], ["S", "8f", 0.1026, 0.3762, 0.0466], ["S", "8f", 0.1631, 0.2956, 0.7484], ["S", "8f", 0.2391, 0.3788, 0.4612]], "relaxed_in": "r²SCAN+rVV10", "starting_structure": "a calculated one from the Alexandria database"}, "ground_state": {"method": "r²SCAN+rVV10", "program": "our DFT code", "energy_above_hull_meV_per_atom": 50, "magnetic_order": "antiferromagnetic"}, "notes_on_the_results": {"notes": ["Part of U 6d lies far down, among the s bands, which pull its lower mark down to −12.5 eV, and can pull its centre too, which comes out at −4.84 eV, so neither is given as a value.", "The highest energy at which Ba 5p holds most of the states is −12.67 eV, with no empty range between that and the next filled states.", "The remaining notes are on the crystal's structure and ground state.", "The ground state's band edges weren't searched for again with spin–orbit coupling, so its gap with that may be too wide."]}, "run_times": {"this_property": ["Our DFT code, r²SCAN+rVV10 single point with density of states, 2 runs (56 atoms, 3×3×3 k-mesh, 150-point k-mesh for the density of states, spin-polarised): 13 to 19 min each on 16 vCPUs (Intel Xeon).", "Of these, the runs added for the analysis of the shells (methods run: r²SCAN+rVV10) used 3.5 vCPU-hours.", "Of these, the runs added for the analysis of the band edges (methods run: r²SCAN+rVV10) used 4.9 vCPU-hours.", "A calculation may also rest on runs that weren't added for it."]}}